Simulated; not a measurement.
{"formula": "Ti2MoAl3", "space_group": "Cmmm", "property": "electric field gradients and quadrupole couplings", "method": {"name": "r²SCAN", "program": "dft", "known_error": "In our tests on 74 crystals, none a known magnet or with a U, 83 quadrupole couplings lay typically 10% from the measured ones, but small ones can be far off, and in four salts with nearly degenerate d orbitals Fe's Mössbauer splittings were mostly 1.6 to 3 times too large."}, "notes": ["The gradients are for atoms at rest. Vzz is the tensor's principal value of largest size. A coupling is the size of eQVzz/h, for the isotope's tabulated quadrupole moment Q (Stone, IAEA, INDC(NDS)-0833, 2021). A site's number counts its element's sites in the structure's order.", "The gradients are those of the magnetic state, whose order, uneven filling of the orbitals or slight distortion can give a site a gradient or an asymmetry that the structure's symmetry forbids. Where it makes a site's atoms differ, the largest is given. An NQR line leaves out the hyperfine field of that order, which would split it."], "caution": "Some of these results are doubtful; see the notes after them.", "values": {"sites": {"Ti": {"Vzz_1e21_V_per_m2": 2.46, "asymmetry": 0.02, "isotope": "49Ti", "quadrupole_coupling_size_MHz": 14.7, "highest_NQR_line_MHz": 3.15}, "Mo": {"Vzz_1e21_V_per_m2": -0.63, "asymmetry": 0.03, "isotope": "95Mo", "quadrupole_coupling_size_MHz": 0.333, "highest_NQR_line_MHz": 0.1}, "Al1": {"Vzz_1e21_V_per_m2": -2.45, "asymmetry": 0.03, "Vzz_axis": "along c", "isotope": "27Al", "quadrupole_coupling_size_MHz": 8.68, "highest_NQR_line_MHz": 2.6}, "Al2": {"Vzz_1e21_V_per_m2": -2.51, "asymmetry": 0.24, "Vzz_axis": "along c", "isotope": "27Al", "quadrupole_coupling_size_MHz": 8.9, "highest_NQR_line_MHz": 2.64}}}, "structure": {"cell": {"a": 4.051, "b": 11.006, "c": 4.201}, "sites": [["Ti", "4i", 0, 0.3384, 0], ["Mo", "2a", 0, 0, 0], ["Al", "2c", 0.5, 0, 0.5], ["Al", "4j", 0, 0.1645, 0.5]], "relaxed_in": "r²SCAN", "starting_structure": "a calculated one from the Alexandria database"}, "ground_state": {"method": "r²SCAN", "program": "dft", "energy_above_hull_meV_per_atom": 35, "magnetic_order": "ferrimagnetic", "kind_of_order_is_decided_in_this_method": false}, "notes_on_the_results": {"notes": ["By Löwdin's projections, Al1's p orbital along the axis of Vzz holds 0.93 electrons, and the two across it 0.73 each on average; Al2's p orbital along the axis of Vzz holds 0.96 electrons, and the two across it 0.74 each on average. These counts move charge from anions to cations, so they compare only between sites with like neighbours, and to about 0.03 electron. In our tests such counts followed large changes of a gradient, but not always those of about 10%.", "At Ti and Mo, a coarser mesh of k-points may change the gradient by up to a quarter, or by 0.04 × 10²¹ V/m² where it is small.", "The remaining notes are on the crystal's structure and ground state.", "DFT often gives a metal weak moments that the real one lacks, so this one's may not be real."]}, "run_times": {"this_property": ["r²SCAN single point with electric field gradients, 2 runs (6 atoms, spin-polarised): 32 s (1,944 k-points) and 51 s (4,200 k-points) on 16 vCPUs (AMD EPYC).", "r²SCAN single point (6 atoms, 900 k-points, spin-polarised): 50 s on 4 vCPUs (AMD EPYC).", "Together these used 25 vCPU-minutes."]}}